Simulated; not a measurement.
{"formula": "Sr3TaO6", "space_group": "C2/m", "property": "magnetic moments under pressure", "method": {"name": "r²SCAN, from cells of slightly less and more volume with the shape and atoms relaxed, at 0 K", "program": "dft", "known_error": "In our tests of r²SCAN on three strongly magnetic metals, the net moment's fall with pressure was within 12% of the measured one in two of them, but three times too small in YFe₂, and in 29 crystals whose d ln m/d ln V was 1 or more, another meta-GGA found no magnetic order in half, and typically differed by a factor of two in the rest."}, "notes": ["The values leave out spin–orbit coupling.", "The remaining notes are on the crystal's structure and ground state.", "r²SCAN can give a metal moments that are too large, or that the real one lacks, and can choose the wrong order."], "caution": "Some of these results are doubtful; see the notes after them.", "values": {"log_moment_slope_with_log_volume": 0.28, "hydrostatic_bulk_modulus_GPa": 101}, "structure": {"cell": {"a": 10.259, "b": 6.016, "c": 6.008, "beta": 123.45}, "sites": [["Sr", "2a", 0, 0, 0], ["Sr", "4i", 0.245, 0, 0.7157], ["Ta", "2d", 0, 0.5, 0.5], ["O", "4i", 0.2853, 0, 0.1649], ["O", "8j", 0.0692, 0.2694, 0.3501]], "relaxed_in": "r²SCAN", "starting_structure": "a calculated one from the Alexandria database"}, "ground_state": {"method": "r²SCAN", "program": "dft", "energy_above_hull_meV_per_atom": 104, "magnetic_order": "ferromagnetic"}, "notes_on_the_results": {"notes": ["With 2% less and more volume (steps of 0.02 in ln V), and the shape and atoms relaxed, in the same magnetic order, the pressure changes by +2.09 and −1.94 GPa, which is a bulk modulus of 101 GPa. Each 1% of volume changes a by 0.37%, b by 0.39% and c by 0.18%, and the angles too.", "The integral of the spin density's size, which is 0.12 μB per atom, changes by −0.57% when squeezed and by +0.55% when stretched, so d ln m/d ln V is 0.28. The net moment doesn't change.", "Its elastic constants didn't settle whether the structure is mechanically stable, and these results are for it with its symmetry kept.", "The remaining notes are on the crystal's structure and ground state.", "The crystal's carriers and moments are those of holes in its anions' p bands. A functional without exact exchange spreads such holes too far, and so can a hybrid on the same symmetric structure. A real crystal would probably trap them, on single anions or in bonds between two, and not be a magnetic metal."]}, "run_times": {"this_property": ["r²SCAN relaxation in a fixed cell, 7 runs (10 atoms, 576 k-points, spin-polarised): from 20 s (1 step) to 43 s (3 steps) on 16 vCPUs, summing to 3.5 min."]}}